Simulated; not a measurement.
{"formula": "Ca5AuSi2", "space_group": "I4/mcm", "property": "orbital make-up of the electronic states", "method": {"name": "r²SCAN, with Löwdin's projections of the states", "program": "our DFT code", "known_error": "In our tests on 61 crystals, our DFT code and VASP agreed within 0.05 eV on a centre and 1 point on a share nine times in ten, but another choice of orbitals often changes a share by 10 to 60% of itself, and typically moves a centre by 0.1 eV, or by 0.3 for an early metal's d and 0.7 for a metal's p."}, "notes": ["Our DFT code projects the states on free atoms' orbitals, made orthogonal by Löwdin's method, and our own script averages over energy, so counts and shares are approximate.", "A shell's centre is the mean energy of the middle 80% of its filled states, over all its element's atoms, and its marks are the means around their 10% and 90% points. Its count includes its share of the bonds, so a formally empty shell has one too.", "Energies are from the Fermi level, and states are counted down to −12 eV, or −17 for Si 3p. A shell may have gaps between its marks, so its centre is a mean and needn't be a level. Weight in a distant band can pull a mark far out, and the centre too.", "Densities of states are of both spins, and are converged to about 5%, except beside narrow peaks and in dips. Those at the Fermi level are averaged over about 0.1 eV, so beside a steep edge they take in its tail.", "The rest of the states lies in shells that aren't named, such as most elements' outer s, or in no orbital, as between the atoms. Most metals' empty p shells aren't projected on, so their neighbours' counts and shares take in part of that weight.", "The empty d shell of Ca is projected on for the shares, and not for the counts.", "The d shell of Ca is wide enough to take in part of the neighbours' states, so its weight at the Fermi level can be too high.", "These states are calculated without spin–orbit coupling, which would split Au 5d."], "values": {"filled_shells": {"Au 5d": {"electrons_per_atom": 9.9, "centre_eV": -4.51, "lower_mark_eV": -4.6, "upper_mark_eV": -4.4}, "Si 3p": {"electrons_per_atom": 4.0, "centre_eV": -1.87, "lower_mark_eV": -4.1, "upper_mark_eV": -0.5}}, "states_at_the_fermi_level_per_eV_per_atom": 0.5, "mean_states_per_eV_per_atom_in_ranges_from_the_fermi_level": {"−1.5 to 0 eV": 0.58, "−0.3 to 0 eV": 0.51, "0 to 0.3 eV": 0.56, "0 to 1.5 eV": 0.55}, "shares_at_the_fermi_level_percent": {"Ca 3d": 52, "Si 3p": 14, "Au 5d": 1, "the rest": 33}, "states_at_the_fermi_level_per_eV_per_atom_of_its_element": {"Ca 3d": 0.41, "Au 5d": 0.025, "Si 3p": 0.28}}, "structure": {"cell": {"a": 7.614, "c": 15.046}, "sites": [["Ca", "4c", 0, 0, 0], ["Ca", "16l", 0.1765, 0.6765, 0.1412], ["Au", "4a", 0, 0, 0.25], ["Si", "8h", 0.388, 0.888, 0]], "relaxed_in": "r²SCAN", "starting_structure": "a calculated one from the Alexandria database"}, "ground_state": {"method": "r²SCAN", "program": "our DFT code", "energy_above_hull_meV_per_atom": 31, "magnetic_order": "none"}, "notes_on_the_results": {"notes": ["Within 1.5 eV of the Fermi level the density of states, per eV and atom and averaged over about 0.1 eV, is highest (0.83) at −1.15 eV. It stays above half of that from −1.33 to +0.78 eV. Within 1.5 eV of the Fermi level it is lowest (0.38) at −1.35 eV."]}, "run_times": {"this_property": ["Our DFT code, r²SCAN single point with density of states, 2 runs (16 atoms, 6×6×6 k-mesh, 10×10×10 k-mesh for the density of states): 38 s each on 16 vCPUs (AMD EPYC).", "Of these, the runs added for the analysis of the shells (methods run: r²SCAN) used 10 vCPU-minutes.", "Of these, the runs added for the analysis of the Fermi level (methods run: r²SCAN) used 10 vCPU-minutes.", "A calculation may also rest on runs that weren't added for it."]}}